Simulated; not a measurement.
{"film": "amorphous Hf₂Si₂O₅N₂", "guest": "Cr", "method": "Plane-wave PAW DFT in our DFT code, at Γ, in fixed periodic cells with one added atom of the guest. Many starts were proposed by a learned potential, and r²SCAN found every structure here, with a cutoff of 330 eV, coarse grids and a held total spin. Energies are single points at those structures, with a free spin and the program's search for lower electronic states, in r²SCAN, r²SCAN+rVV10 and PBEsol at 570 eV, and in HSE06 and DD-PBE0 at 510 eV. (The cutoffs are smooth, and the program's warnings quote their upper ends, 10% higher.) Another method may prefer another site, spin or path than r²SCAN's. DD-PBE0 is PBE0 with 1/ε∞ of exact exchange, here 0.27. A full shell with a wide gap was tested for a magnetic state only in r²SCAN. There is no spin–orbit coupling, and no thermal or zero-point term. A cell's highest filled and lowest empty Kohn–Sham levels are given where they lie at the guest, shifted for its images, which can put them outside the gap.", "cells": "The film is modelled by 6 periodic cells, with no surface, which were chosen from 12 for a low energy, a wide gap and few dangling bonds. First the learned potential PET-MAD-S 1.6 quenched them from the melt at a median rate of about 70 K/ps, with springs to keep hot anions from pairing. r²SCAN, in an earlier build of our DFT code, then aged each by keeping whichever of over 100 local disturbances lowered it, and r²SCAN+rVV10 relaxed it to zero stress. This record uses 2 of them.", "check_against_measurements": "We found no measured energy of solution or charge level to check these against. Ten ions' bonds in silica, two silicate glasses and As₂Se₃ were a mean of 3.7% from those in X-ray absorption, and mostly too long, which missed our mark of 3%. The measured ions have compensating charges nearby, which these lack, and six are in a glass of another composition.", "known_errors": "Cells scatter by a median 0.14 eV, and in 10 trials another seed's first search moved the stablest energy by a mean of 0.15 eV (each about 6% of a typical one), and at worst by 0.65 eV. In cells four times as large, 9 energies at charge +1 moved by a mean of 0.02 eV (about 1%), 16 at +2 by 0.10 eV (2%), and 10 at higher charges by 0.25 eV (5%), and at worst by 0.53 eV. About a tenth of charged sites have a potential that is centred away from the guest, and can be further off. VASP's r²SCAN, at the same structures, differed from 21 energies of solution by a mean of 0.04 eV (1.5%). A search twice as hard found a site over 0.1 eV lower for 16 of 81 charges, and ended that much higher for 3. Real films have rarer and deeper sites, and other defects, than a few small cells do, and their density may differ.", "film_alone": {"atoms_in_a_cell": {"Hf": 20, "N": 20, "O": 50, "Si": 20}, "density_g_per_cm3": 6.31, "r²SCAN_permittivity_at_Γ_as_a_median_of_three_cells": {"static": 11.9, "optical": 3.76}, "gap_at_Γ_eV": {"r²SCAN": 3.48, "r²SCAN+rVV10": 3.44, "PBEsol": 3.03, "HSE06": 4.38, "DD-PBE0": 5.3}}, "definitions": "An energy of solution is that of moving one atom from its own crystal (antiferromagnetic bcc Cr, relaxed in each semilocal method on a dense mesh), or from the vacuum, to the lowest site found in a cell. Any electrons go to or from the middle of that method's gap. A real contact sets another Fermi level, and each eV higher adds the charge × 1 eV, so a negative energy needn't mean that the metal dissolves. A charge is the whole cell's, and needn't be the guest's oxidation state. Its images are corrected by Kumagai and Oba's scheme. Charges from 0 to +4 were tried. A learned potential relaxed over 100 starts in a cell, in its voids and its bonds, and at each charge r²SCAN relaxed the lowest few and some others. In cell 2 r²SCAN also started from low sites found there for V. The guest replaces no atom, so a slow reaction with the film could end lower. A charge has values only if r²SCAN leaves no loose electron, hole or spin in the film in at least half of the cells, though the film's own bonds may take up or give a pair of electrons. A level under 0 or over the gap lies in a band. Two of the film's atoms count as bonded up to 0.33 Å over their covalent radii's sum, unless both are Si, Ge, B or P and they share two or more N, O or C neighbours. A bond is listed as broken or made only if their distance also changes by over 0.5 Å, and a metal's contacts with metals, Si or Ge aren't listed.", "stablest_charge_at_mid-gap": {"r²SCAN": "+2", "r²SCAN+rVV10": "+2", "PBEsol": "+2", "HSE06": "+2", "DD-PBE0": "+2"}, "references'_moments_μB": {"the_free_atom": 6.0, "an_atom_of_its_crystal": {"r²SCAN": 2.4, "r²SCAN+rVV10": 2.4, "PBEsol": 0.0}}, "mean_charge_levels_over_the_valence_edge_eV": {"r²SCAN": {"+4/+3": -0.38, "+3/+2": 0.94, "+2/0": 2.44}, "r²SCAN+rVV10": {"+4/+3": -0.38, "+3/+2": 0.94, "+2/0": 2.43}, "PBEsol": {"+4/+3": -0.24, "+3/+2": 1.02, "+2/0": 2.19}, "HSE06": {"+4/+3": -0.25, "+3/+2": 1.31, "+2/0": 3.13}, "DD-PBE0": {"+4/+3": 0.16, "+3/+2": 1.75, "+2/0": 3.62}}, "methods_agree_on": {"the_stablest_charge": true, "the_sign_from_its_crystal": false, "the_sign_from_the_free_atom": true}, "by_charge": {"0": {"mean_from_its_crystal_eV": {"r²SCAN": 1.27, "r²SCAN+rVV10": 1.12, "PBEsol": 2.03}, "mean_from_the_free_atom_eV": {"r²SCAN": -2.22, "r²SCAN+rVV10": -2.63, "PBEsol": -2.72, "HSE06": -1.74, "DD-PBE0": -1.76}, "r²SCAN_lowest_sites": {"cell 1": {"from_its_crystal_eV": 1.36, "film's_bonds_changed": {"broken": {"Hf–O": 3, "Hf–N": 2, "Si–O": 1}, "made": {"Hf–N": 2, "Hf–O": 6}}, "neighbours_Å": "O 2.00, N 2.00, O 2.01, O 2.13", "guest's_Bader_charge_e": 1.37, "cell's_moment_μB": 4.0, "guest's_Hirshfeld_moment_μB": 3.48}, "cell 2": {"film's_bonds_changed": {"broken": {"Si–O": 1}, "made": {"Hf–O": 2}}, "neighbours_Å": "O 2.04, N 2.13, O 2.21, Si 2.35", "guest's_Bader_charge_e": 1.08, "cell's_moment_μB": 4.0, "guest's_Hirshfeld_moment_μB": 3.77, "highest_filled_level": {"over_the_film's_valence_edge_eV": 1.12, "share_on_the_guest": 0.77}, "atoms_within_3.6_Å_of_the_guest_xyz": "O -0.54 1.96 -0.10; N -0.46 -1.88 0.87; O 1.72 1.21 0.67; Si -2.04 -1.03 0.54; O 1.31 -1.24 -2.06; O -2.10 -0.34 2.11; Hf 0.41 2.54 1.73; Si -1.77 2.43 -1.03; Si 3.13 0.52 0.25; O 2.99 -1.04 0.76; O 1.02 1.27 -2.85; O -2.87 1.26 -1.11; Si 2.09 0.09 -2.61"}}}, "+1": {"mean_from_its_crystal_eV": {"r²SCAN": 0.63, "r²SCAN+rVV10": 0.46, "PBEsol": 1.47}, "mean_from_the_free_atom_eV": {"r²SCAN": -2.85, "r²SCAN+rVV10": -3.29, "PBEsol": -3.28, "HSE06": -2.54, "DD-PBE0": -2.6}, "r²SCAN_lowest_sites": {"cell 1": {"from_its_crystal_eV": 0.83, "charge_correction_in_that_eV": 0.08, "film's_bonds_changed": {"broken": {"Hf–N": 1, "Si–N": 1, "Si–O": 1}, "made": {"Si–N": 1, "Si–O": 1}}, "neighbours_Å": "O 2.02, N 2.06, O 2.06, N 2.25", "guest's_Bader_charge_e": 1.4, "cell's_moment_μB": 5.0, "guest's_Hirshfeld_moment_μB": 3.64}, "cell 2": {"charge_correction_in_that_eV": 0.12, "film's_bonds_changed": {"broken": {"Hf–O": 2}, "made": {"Hf–O": 2}}, "neighbours_Å": "O 2.02, O 2.02, O 2.05, O 2.17", "guest's_Bader_charge_e": 0.99, "cell's_moment_μB": 5.0, "guest's_Hirshfeld_moment_μB": 3.95, "highest_filled_level": {"over_the_film's_valence_edge_eV": 1.42, "share_on_the_guest": 0.61}}}}, "+3": {"mean_from_its_crystal_eV": {"r²SCAN": 0.65, "r²SCAN+rVV10": 0.47, "PBEsol": 1.17}, "mean_from_the_free_atom_eV": {"r²SCAN": -2.83, "r²SCAN+rVV10": -3.28, "PBEsol": -3.58, "HSE06": -2.74, "DD-PBE0": -2.82}, "r²SCAN_lowest_sites": {"cell 1": {"from_its_crystal_eV": 1.2, "charge_correction_in_that_eV": 0.99, "film's_bonds_changed": {"broken": {"Hf–O": 1, "Si–N": 1, "Si–O": 1}, "made": {"Hf–O": 1, "Si–N": 1, "Si–O": 1}}, "neighbours_Å": "N 1.86, O 1.97, O 2.02, N 2.12", "guest's_Bader_charge_e": 1.66, "cell's_moment_μB": 3.0, "guest's_Hirshfeld_moment_μB": 3.04, "highest_filled_level": {"over_the_film's_valence_edge_eV": -0.65, "share_on_the_guest": 0.66}, "lowest_empty_level": {"over_the_film's_valence_edge_eV": 0.26, "share_on_the_guest": 0.55}}, "cell 2": {"charge_correction_in_that_eV": 1.08, "film's_bonds_changed": {"broken": {"Hf–O": 2, "Si–O": 1}, "made": {"Si–O": 1}}, "neighbours_Å": "O 1.93, O 1.95, O 2.02, O 2.06, O 2.09, N 2.16", "guest's_Bader_charge_e": 1.83, "cell's_moment_μB": 3.0, "guest's_Hirshfeld_moment_μB": 2.7, "lowest_empty_level": {"over_the_film's_valence_edge_eV": 2.01, "share_on_the_guest": 0.66}, "atoms_within_3.6_Å_of_the_guest_xyz": "O -0.29 -0.28 1.89; O -0.83 -1.74 -0.26; O -1.82 0.88 0.07; O -0.05 0.65 -1.95; O 1.74 -0.95 0.66; N 1.23 1.75 0.31; Hf 1.06 1.12 2.34; Si 1.22 0.04 -2.80; Hf -1.66 2.07 -1.62; Hf 0.67 -2.14 2.18; O 1.08 -1.57 -2.50; Si 2.69 1.53 -0.66; Si -3.01 0.64 1.18; Hf 0.35 -3.15 -1.31; N 2.66 0.64 -2.13"}}}, "+4": {"mean_from_its_crystal_eV": {"r²SCAN": 2.78, "r²SCAN+rVV10": 2.57, "PBEsol": 2.92}, "mean_from_the_free_atom_eV": {"r²SCAN": -0.71, "r²SCAN+rVV10": -1.18, "PBEsol": -1.83, "HSE06": -0.31, "DD-PBE0": -0.33}, "r²SCAN_lowest_sites": {"cell 1": {"from_its_crystal_eV": 3.09, "charge_correction_in_that_eV": 1.78, "film's_bonds_changed": {"broken": {"Hf–O": 5, "Hf–N": 2}, "made": {"Hf–O": 5, "Hf–N": 1}}, "neighbours_Å": "N 1.76, O 1.85, O 1.88, N 1.95", "guest's_Bader_charge_e": 1.91, "cell's_moment_μB": 2.0, "guest's_Hirshfeld_moment_μB": 1.87, "lowest_empty_level": {"over_the_film's_valence_edge_eV": 0.29, "share_on_the_guest": 0.58}}, "cell 2": {"charge_correction_in_that_eV": 1.82, "film's_bonds_changed": {"broken": {"Hf–O": 2, "Si–N": 1}, "made": {"Si–O": 1}}, "neighbours_Å": "O 1.78, O 1.81, O 1.87, N 1.92, O 1.98", "guest's_Bader_charge_e": 2.0, "cell's_moment_μB": 2.0, "guest's_Hirshfeld_moment_μB": 1.89, "lowest_empty_level": {"over_the_film's_valence_edge_eV": -0.03, "share_on_the_guest": 0.58}}}}}, "doubts": ["Some of these results are doubtful; see the notes after them."], "notes_on_the_results": {"doubts": ["At charge +1 in cell 1, in r²SCAN, r²SCAN+rVV10, PBEsol, HSE06 and DD-PBE0, an electron lies in the film, away from the guest."]}, "run_times": ["the guest's starting places, by geometry alone, 2 runs: 10 to 20 s each on 4 vCPUs (AMD EPYC 9755).", "relaxations with a learned potential, and not DFT, 20 runs (111 atoms): 4 to 28 s each on one shared H100.", "relaxations at each charge, in r²SCAN at the searches' cutoff, in our DFT code, 2 runs (111 atoms): 348 to 355 s each on one H100.", "relaxations at each charge, in r²SCAN at the searches' cutoff, in our DFT code, 6 runs (111 atoms): 353 to 1,979 s each on 4 vCPUs (AMD EPYC 9755).", "single points in r²SCAN, then r²SCAN+rVV10, then PBEsol, with the search for lower states, in our DFT code, 12 runs (110 to 111 atoms): 100 to 465 s each on 8 vCPUs (AMD EPYC, AMD EPYC 9755).", "single points in HSE06, then DD-PBE0, with the search for lower states, in our DFT code, 2 runs (110 atoms): 17 to 23 s each on one H200.", "relaxations of the film with the guest taken out, in r²SCAN at the searches' cutoff, in our DFT code, 2 runs (110 atoms): 974 to 982 s each on 4 vCPUs (AMD EPYC 9755).", "single points in r²SCAN, with the search for lower states, in our DFT code, 2 runs (110 atoms): 477 to 484 s each on 8 vCPUs (AMD EPYC 9755).", "single points in HSE06, then DD-PBE0, with the search for lower states, in our DFT code, 10 runs (111 atoms): 29 to 50 s each on one H100.", "the free atom in r²SCAN, in our DFT code (1 atoms): 26 s on 8 vCPUs (AMD EPYC).", "the free atom in r²SCAN+rVV10, in our DFT code (1 atoms): 35 s on 8 vCPUs (AMD EPYC).", "the free atom in PBEsol, in our DFT code (1 atoms): 19 s on 8 vCPUs (AMD EPYC).", "the free atom in HSE06, in our DFT code (1 atoms): 29 s on 8 vCPUs (AMD EPYC).", "the free atom in DD-PBE0, in our DFT code (1 atoms): 42 s on 8 vCPUs (AMD EPYC 9755).", "the guest's own crystal, relaxed in r²SCAN, in our DFT code (2 atoms): 11 s on 8 vCPUs (AMD EPYC).", "the guest's own crystal, relaxed in r²SCAN+rVV10, in our DFT code (2 atoms): 11 s on 8 vCPUs (AMD EPYC).", "the guest's own crystal, relaxed in PBEsol, in our DFT code (2 atoms): 16 s on 8 vCPUs (AMD EPYC)."]}